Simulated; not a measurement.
{"material": "amorphous SiO₂/largely crystalline HfO₂ with an oxide layer of 50% Al and 50% Dy", "family": "dipole layers between amorphous silica and largely crystalline hafnia", "design": {"dopant": "Al", "codopant": "Dy", "share": 50}, "added_cations_1e14_per_cm2": {"Al": 3.63, "Dy": 3.63}, "method": "Learned potentials made this structure. NEP89 quenched the two films, and PET-MAD relaxed them, and then, with every mass set to 25 u, melted the middle of the stack at 5000 K, held it at 3200 K for 4.5 ps, cooled it to 1400 K in 9 ps and then to 100 K, and relaxed it. r²SCAN in our DFT code at 500 eV (PAW, Γ point, dipole correction) then relaxed it for up to 12 steps, towards 0.12 eV/Å. Atoms tagged 0 stayed where the potentials put them, and those tagged 2 moved as one body. The undoped stacks' and crystalline oxides' values were calculated beforehand in our DFT code, with the same PAW files. A threshold shift is the vacuum step of a blank, which is the same stack with a layer of HfO₂, less this stack's. The learned potential is poor for open 4f shells, so it melted Y in place of Dy, and only the DFT relaxation tells the two apart. There Dy is trivalent, with its 4f electrons held in the core, so their levels are left out of the gap.", "check_against_measurements": "This method missed its check: for six elements, differences between mean shifts were 0.32 V off, where 0.25 was allowed and predicting no change gives 0.44. That supports a large change's direction, and not its size. The other quantities are unchecked. Measured with Al alone, in other stacks: +40 mV for each 10¹⁴/cm² (Suarez-Segovia et al., IEEE Electron Device Letters), and +0.12 V for 0.56 nm of its oxide (Zheng et al., IEEE Transactions on Electron Devices, 2022). Measured with Dy alone, in other stacks: about −0.25 V from a 1 nm cap, of which an unknown share reached the interface (Van Elshocht et al., Journal of Vacuum Science and Technology B 27, 209, 2009).", "limits": "There is no silicon channel, gate metal or fixed charge, and the layer was put at the interface by hand. The potentials have no explicit long-range electrostatics. PET-MAD's energies favour large dipoles more than r²SCAN's do, so it probably exaggerates differences between layers. The slab's free faces can set its gap. The melt's height is fixed by an assumed volume for each oxide, which the added thickness mostly repeats.", "note": "This is one small glass. Its step scatters from glass to glass by 0.6 to 1.2 V, depending on the layer, so only the mean of many is a prediction. A state's shares are as our DFT code divides it among the atoms, and another division would give other shares.", "caution": "Some of these results are doubtful; see the notes after them.", "zero_of_the_shifts": "The blank only adds HfO₂ to HfO₂, which should shift nothing, yet its vacuum step lies 0.26 ± 0.05 V from that of the stack with no layer, for an unknown cause. So the zero of these shifts is unsure by about that much, and those from the blank were mostly more negative than the measured ones. This layer's mean shift is negative from the blank and positive from the stack with no layer, so the calculation doesn't show which way it moves a threshold.", "threshold_shift_of_all_cells_V": {"mean": -0.203, "standard_error": 0.077, "cells": 127, "mean_from_the_stack_with_no_layer": 0.067}, "r2SCAN": {"vacuum_step_hafnia_less_silica_eV": -1.057, "slab_gap_eV": 4.356, "highest_filled_state_shares": {"Si": 0.0, "O": 0.96, "Hf": 0.04, "Al": 0.0, "Dy": 0.0}, "lowest_empty_state_shares": {"Si": 0.0, "O": 0.43, "Hf": 0.57, "Al": 0.0, "Dy": 0.0}, "threshold_shift_V": -0.965, "largest_force_left_eV_per_angstrom": 0.038, "dopants": {"Al": {"effective_coordination_number": 3.83, "oxygen_bond_angstrom": 1.758, "share_of_its_oxygens_on_Si": 0.57, "share_of_its_oxygens_on_Hf": 0.36}, "Dy": {"effective_coordination_number": 4.82, "oxygen_bond_angstrom": 2.266, "share_of_its_oxygens_on_Si": 0.5, "share_of_its_oxygens_on_Hf": 0.67}}, "Si_O_Si_bridges": 39, "oxygens_on_one_Si": 18, "O_O_bonds": 0}, "structure_from_the_learned_potentials": {"cell_angstrom": [10.5, 10.5, 28.0], "elements": "Si O O Si O O Si O O O O O O O O O O O Si Si O Si O O O O Si Si O O Si O O Si Si O Si O Si Si O O O O Si Si O O O O O O O Si Si O O O Si Si Si O O Si O O O Si O O O Si O Hf Hf O Hf O O O Hf O O Hf O O O O O O Hf Hf Hf O O O O Hf O Hf Hf O O Hf Hf O O Hf O Hf Hf O Hf O Hf O Hf O O O O O Hf O O Hf O O O Hf O O O O O O O O O O O Hf O Hf O O Al O O O O Al O Dy Al O O Dy O Dy O Dy Al O", "tags": "11011001011100100110111101100100010001010000011110010010001101101000101011122212211221222112121122221112122112222112111122112212112121122122111211111111111111111111", "positions_angstrom": [[4.347, 0.531, 11.116], [3.696, 6.622, 9.641], [6.627, 9.704, 5.214], [0.144, 0.081, 13.897], [1.482, 0.162, 14.811], [6.718, 4.893, 7.408], [4.509, 2.993, 8.121], [5.888, 2.917, 8.945], [7.6, 8.615, 7.506], [1.631, 3.489, 10.805], [5.906, 6.131, 11.331], [6.69, 9.295, 10.247], [5.556, 5.339, 5.071], [1.045, 4.351, 5.732], [4.203, 10.096, 9.786], [8.348, 3.036, 8.072], [1.243, 9.675, 5.345], [7.515, 4.55, 10.048], [4.347, 6.504, 11.127], [0.204, 8.68, 6.122], [4.849, 5.571, 14.25], [7.132, 9.97, 11.704], [3.256, 10.386, 12.159], [4.154, 7.891, 11.913], [4.457, 6.346, 7.191], [7.263, 9.02, 12.997], [5.888, 4.628, 15.035], [7.862, 9.688, 6.291], [9.864, 2.401, 6.035], [10.345, 4.961, 9.784], [4.021, 10.445, 8.231], [7.293, 3.114, 5.623], [2.915, 6.08, 5.098], [0.46, 3.44, 9.643], [3.371, 5.82, 8.253], [4.822, 3.277, 6.542], [7.117, 3.914, 8.652], [9.001, 8.798, 9.6], [1.555, 5.878, 5.987], [7.292, 6.068, 10.517], [3.652, 4.265, 8.671], [3.831, 10.454, 5.11], [1.917, 5.953, 7.569], [3.85, 1.557, 8.32], [6.113, 4.17, 6.07], [3.556, 8.975, 12.935], [7.051, 6.958, 9.208], [3.572, 5.227, 11.842], [8.411, 0.405, 11.527], [1.891, 1.73, 5.964], [5.171, 9.845, 7.249], [2.307, 8.292, 13.665], [8.015, 0.734, 6.78], [0.844, 2.901, 6.468], [10.24, 6.213, 10.824], [9.223, 9.119, 5.613], [2.683, 10.059, 7.395], [0.941, 3.118, 8.081], [0.078, 8.868, 9.367], [7.528, 8.491, 9.111], [2.395, 0.167, 5.909], [6.363, 5.454, 16.415], [8.667, 6.529, 11.208], [8.362, 2.306, 6.601], [0.547, 10.176, 10.161], [4.749, 7.971, 5.192], [0.517, 7.113, 5.73], [4.431, 6.442, 5.576], [0.541, 7.461, 10.119], [0.293, 8.938, 7.729], [9.972, 2.341, 10.23], [5.069, 9.499, 5.65], [4.332, 9.487, 14.277], [7.718, 2.135, 19.018], [5.535, 7.099, 17.534], [3.659, 8.949, 21.11], [4.777, 7.201, 21.398], [6.142, 0.198, 22.871], [1.538, 4.364, 17.941], [3.658, 5.454, 21.11], [4.774, 0.2, 21.396], [1.799, 7.158, 18.592], [4.15, 3.824, 19.318], [7.44, 8.943, 22.499], [3.659, 1.952, 21.108], [9.585, 7.199, 15.307], [8.91, 5.447, 21.11], [6.186, 1.944, 20.912], [8.584, 0.194, 22.921], [1.775, 5.406, 14.282], [0.627, 7.176, 14.038], [2.192, 8.948, 22.503], [10.446, 3.393, 17.238], [3.335, 3.702, 22.922], [4.416, 7.244, 19.315], [6.949, 4.095, 18.787], [8.584, 3.692, 22.92], [4.774, 3.702, 21.396], [8.589, 7.196, 22.927], [7.437, 1.943, 22.497], [3.082, 8.841, 18.971], [0.304, 5.87, 12.325], [4.989, 3.359, 15.68], [2.189, 1.95, 22.498], [2.776, 5.398, 18.972], [0.893, 3.7, 22.872], [8.911, 8.943, 21.11], [0.112, 7.243, 17.273], [9.633, 7.266, 19.269], [10.028, 7.195, 21.402], [10.024, 3.695, 21.397], [0.94, 8.938, 20.919], [7.439, 5.444, 22.499], [9.733, 0.033, 19.319], [8.233, 8.942, 18.839], [3.341, 7.202, 22.929], [5.551, 0.038, 17.378], [9.465, 3.628, 19.295], [5.752, 0.402, 11.961], [6.516, 0.679, 15.466], [6.188, 8.942, 20.915], [6.147, 7.196, 22.872], [5.264, 3.846, 17.695], [10.173, 3.355, 15.169], [6.143, 3.698, 22.87], [2.189, 5.45, 22.502], [6.787, 8.788, 16.985], [0.936, 1.944, 20.914], [0.579, 1.602, 17.37], [2.712, 9.378, 15.703], [6.187, 5.445, 20.914], [4.443, 10.338, 19.156], [0.937, 5.444, 20.916], [3.898, 0.567, 16.27], [1.773, 9.689, 17.691], [3.335, 0.201, 22.921], [8.909, 1.943, 21.106], [1.524, 7.684, 15.913], [0.898, 7.195, 22.877], [0.893, 0.2, 22.872], [9.605, 9.085, 17.278], [8.44, 5.467, 18.994], [7.141, 7.06, 18.77], [10.025, 0.194, 21.397], [9.562, 5.486, 17.369], [9.312, 0.405, 14.799], [10.034, 0.822, 11.059], [7.055, 3.881, 14.241], [4.08, 5.593, 17.438], [4.119, 2.104, 10.977], [0.255, 1.224, 12.712], [0.231, 0.02, 17.879], [10.284, 9.032, 13.481], [8.158, 2.223, 15.152], [3.342, 4.996, 13.686], [5.888, 1.966, 17.949], [8.503, 2.431, 17.232], [4.708, 1.291, 14.463], [7.226, 0.141, 18.807], [0.701, 3.653, 13.303], [2.986, 3.261, 13.265], [8.196, 9.008, 14.907], [3.203, 3.448, 11.472], [4.155, 8.599, 17.148]]}, "structure_after_r2SCAN": {"cell_angstrom": [10.5, 10.5, 28.0], "elements": "Si O O Si O O Si O O O O O O O O O O O Si Si O Si O O O O Si Si O O Si O O Si Si O Si O Si Si O O O O Si Si O O O O O O O Si Si O O O Si Si Si O O Si O O O Si O O O Si O Hf Hf O Hf O O O Hf O O Hf O O O O O O Hf Hf Hf O O O O Hf O Hf Hf O O Hf Hf O O Hf O Hf Hf O Hf O Hf O Hf O O O O O Hf O O Hf O O O Hf O O O O O O O O O O O Hf O Hf O O Al O O O O Al O Dy Al O O Dy O Dy O Dy Al O", "tags": "11011001011100100110111101100100010001010000011110010010001101101000101011122212211221222112121122221112122112222112111122112212112121122122111211111111111111111111", "positions_angstrom": [[4.3, 0.504, 11.088], [3.691, 6.61, 9.632], [6.627, 9.704, 5.214], [0.072, -0.038, 13.765], [1.418, 0.025, 14.655], [6.718, 4.893, 7.408], [4.509, 2.993, 8.121], [5.884, 2.925, 8.951], [7.6, 8.615, 7.506], [1.602, 3.481, 10.748], [5.895, 6.042, 11.338], [6.652, 9.398, 10.13], [5.556, 5.339, 5.071], [1.045, 4.351, 5.732], [4.145, 10.057, 9.776], [8.348, 3.036, 8.072], [1.243, 9.675, 5.345], [7.537, 4.56, 10.029], [4.349, 6.442, 11.107], [0.204, 8.68, 6.122], [4.805, 5.491, 14.17], [7.085, 9.978, 11.621], [3.234, 10.356, 12.154], [4.206, 7.874, 11.807], [4.457, 6.346, 7.191], [7.225, 8.932, 12.819], [5.884, 4.488, 14.83], [7.862, 9.688, 6.291], [9.864, 2.401, 6.035], [10.316, 4.973, 9.658], [4.021, 10.445, 8.231], [7.293, 3.114, 5.623], [2.915, 6.08, 5.098], [0.423, 3.448, 9.609], [3.371, 5.82, 8.253], [4.822, 3.277, 6.542], [7.117, 3.914, 8.652], [8.975, 8.756, 9.608], [1.555, 5.878, 5.987], [7.275, 6.063, 10.516], [3.652, 4.265, 8.671], [3.831, 10.454, 5.11], [1.917, 5.953, 7.569], [3.85, 1.557, 8.32], [6.113, 4.17, 6.07], [3.524, 8.883, 12.836], [6.975, 6.982, 9.236], [3.542, 5.18, 11.803], [8.334, 0.462, 11.484], [1.891, 1.73, 5.964], [5.171, 9.845, 7.249], [2.26, 8.15, 13.467], [8.015, 0.734, 6.78], [0.844, 2.901, 6.468], [10.221, 6.193, 10.727], [9.223, 9.119, 5.613], [2.683, 10.059, 7.395], [0.941, 3.118, 8.081], [0.049, 8.863, 9.353], [7.5, 8.495, 9.096], [2.395, 0.167, 5.909], [6.335, 5.22, 16.265], [8.669, 6.535, 11.159], [8.362, 2.306, 6.601], [0.487, 10.197, 10.115], [4.749, 7.971, 5.192], [0.517, 7.113, 5.73], [4.431, 6.442, 5.576], [0.54, 7.459, 10.086], [0.293, 8.938, 7.729], [9.918, 2.384, 10.236], [5.069, 9.499, 5.65], [4.288, 9.318, 14.192], [7.604, 1.874, 18.746], [5.411, 6.866, 17.28], [3.494, 8.685, 20.825], [4.611, 6.937, 21.114], [5.976, -0.066, 22.586], [1.398, 4.201, 17.6], [3.492, 5.19, 20.826], [4.609, -0.064, 21.111], [1.676, 6.931, 18.33], [3.988, 3.567, 19.024], [7.275, 8.679, 22.215], [3.494, 1.688, 20.824], [9.482, 7.002, 15.064], [8.744, 5.183, 20.826], [6.02, 1.68, 20.628], [8.419, -0.07, 22.637], [1.694, 5.278, 14.187], [0.557, 7.068, 13.85], [2.026, 8.684, 22.219], [10.306, 3.166, 16.978], [3.17, 3.437, 22.638], [4.271, 6.978, 19.035], [6.811, 3.825, 18.585], [8.419, 3.428, 22.636], [4.609, 3.438, 21.112], [8.424, 6.931, 22.643], [7.271, 1.679, 22.212], [2.951, 8.603, 18.729], [0.288, 5.752, 12.188], [4.999, 3.17, 15.396], [2.023, 1.686, 22.214], [2.665, 5.162, 18.664], [0.727, 3.436, 22.588], [8.746, 8.679, 20.825], [-0.014, 6.975, 17.031], [9.492, 7.008, 18.982], [9.863, 6.931, 21.117], [9.859, 3.431, 21.112], [0.774, 8.674, 20.635], [7.274, 5.18, 22.215], [9.577, -0.2, 19.044], [8.094, 8.691, 18.564], [3.175, 6.938, 22.645], [5.437, -0.188, 17.122], [9.336, 3.384, 19.012], [5.701, 0.385, 11.941], [6.396, 0.506, 15.245], [6.022, 8.677, 20.631], [5.982, 6.931, 22.588], [5.168, 3.589, 17.454], [10.046, 3.158, 14.935], [5.977, 3.434, 22.586], [2.023, 5.186, 22.218], [6.69, 8.549, 16.726], [0.77, 1.68, 20.63], [0.42, 1.377, 17.132], [2.612, 9.22, 15.543], [6.022, 5.181, 20.63], [4.315, 10.094, 18.909], [0.772, 5.18, 20.632], [3.774, 0.424, 16.099], [1.662, 9.51, 17.487], [3.17, -0.063, 22.636], [8.743, 1.678, 20.822], [1.4, 7.545, 15.709], [0.732, 6.93, 22.593], [0.728, -0.064, 22.587], [9.501, 8.844, 17.022], [8.287, 5.212, 18.708], [6.996, 6.823, 18.535], [9.86, -0.07, 21.113], [9.399, 5.237, 17.088], [9.237, 0.23, 14.673], [9.966, 0.831, 11.002], [7.057, 3.836, 13.981], [3.977, 5.341, 17.142], [4.079, 2.068, 10.925], [0.19, 1.156, 12.633], [0.094, -0.211, 17.62], [10.245, 8.924, 13.293], [8.027, 2.048, 14.857], [3.283, 4.893, 13.652], [5.762, 1.721, 17.71], [8.334, 2.231, 16.942], [4.562, 1.146, 14.274], [7.093, -0.114, 18.544], [0.638, 3.558, 13.146], [2.94, 3.173, 13.184], [8.12, 8.833, 14.753], [3.173, 3.419, 11.409], [4.043, 8.386, 16.911]]}, "notes_on_the_results": {"known_limit": "Where our DFT code holds a lanthanide's 4f shell in the core, it uses pslibrary's PAW files with an added f projector. That projector was set by agreement with VASP, so a repeat in VASP isn't wholly independent. "}, "run_times": ["melt and quench of 2 cells with the learned potential PET-MAD, 64 runs (164 atoms): 2,225 to 6,183 s each on 4 vCPUs (AMD EPYC, Intel Xeon).", "r²SCAN relaxation in our DFT code, 128 runs (164 atoms): 113 to 864 s each on 16 vCPUs (AMD EPYC, Intel Xeon).", "HSE06 single point in our DFT code, 4 runs (164 atoms): 510 to 821 s each on 16 vCPUs (AMD EPYC, Intel Xeon)."]}